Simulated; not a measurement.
{"formula": "CaCuGe2O6", "space_group": "P2_1/c", "property": "lattice thermal conductivity", "of": {"temperature_K": 300}, "method": {"name": "the phonons' Boltzmann equation with three-phonon, four-phonon and isotope scattering but none by spins, and wave-like tunnelling between branches, on forces from r²SCAN", "program": "The DFT code, phono3py 4.13 and FourPhonon 1.3, with our own scripts for the force constants", "known_error": "In our test of r²SCAN near 300 K on 44 crystals that are bonded in three dimensions, it lay typically 13% above single crystals' measured values and 50% above polycrystals', and one in ten was off by a factor of 2. None of those was a metal or a magnet, or held hydrogen."}, "notes": ["The conductivity is a mean over directions, for the perfect lattice as it is at 0 K, whether or not that survives to this temperature.", "The force constants were fitted to the forces in 36 randomly displaced supercells, with Born charges found by perturbation theory with PBEsol+U, on the crystal as relaxed in that, with a U of 7 eV on Cu.", "The forces are those of the antiferromagnetic state that was calculated, at 0 K. Heat that the spins carry is left out, and so is their scattering of phonons. That scattering would lower the lattice's part, above all where the spins are disordered. In our test at 300 K, MnF₂, MnO and MnTe, and NiO and Fe₂O₃ with a U, came out at 0.7 to 1.4 times their measured conductivities, but Cr₂O₃ at 3.4 times.", "The strongest bonds set the cubic forces' share, which says little of a loosely held atom.", "The carriers' medians are weighted by the heat that each mode carries, and that of the free path needn't be the product of the other two. These medians follow whichever modes still carry the heat, so more scattering can raise them.", "Branches are counted from the lowest at each wavevector.", "The phonons' mesh has 105 wavevectors, and a listed mode's share of the heat is that of all its equivalent wavevectors together. The modes nearest Γ also stand for the longer waves that the mesh misses, so their shares, and those of the lowest frequencies, depend on the mesh.", "Tunnelling between branches is in the conductivity, and is left out of the shares of the heat and of the medians.", "An element's sites are numbered in the order in which the structure lists them.", "The heat capacity and the diffusivity too are the vibrations' alone.", "Wavevectors q are in the reciprocal axes of the conventional cell.", "The remaining notes are on the crystal's structure and ground state.", "r²SCAN can choose the wrong magnetic order, or give one to a crystal that really has none."], "caution": "The crystal's structure or ground state is in some doubt; see the notes after the results.", "values": {"conductivity_W_per_m_K": 3.4, "conductivity_by_axis_W_per_m_K": {"a": 3.3, "b": 3.1, "c": 4.2}, "principal_conductivities_W_per_m_K": [2.4, 3.1, 4.6], "isotopically_pure_conductivity_W_per_m_K": 3.4, "conductivity_in_100_nm_grains_W_per_m_K": 2.7, "conductivity_by_axis_within_one_100_nm_grain_W_per_m_K": {"a": 2.7, "b": 2.5, "c": 3.4}, "frequency_below_which_heat_is_carried_in_100_nm_grains_cm-1": {"50%": 71, "90%": 194}, "percent_of_heat_by_the_lowest_three_branches_in_100_nm_grains": 57, "lattice_thermal_diffusivity_mm2_per_s": 1.3, "isochoric_heat_capacity_MJ_per_m3_K": 2.64, "heat_carriers": {"median_free_path_nm": 23, "median_speed_km_per_s": 2.9, "median_lifetime_ps": 6.6, "percent_of_heat_capacity_that_carries_half_the_heat": 0.76}, "frequency_below_which_heat_is_carried_cm-1": {"50%": 66, "90%": 163}, "percent_of_heat_by_frequency_cm-1": {"0 to 50": 34, "50 to 75": 28, "75 to 100": 17, "100 to 125": 5, "125 to 150": 4, "150 to 175": 2, "175 to 200": 2, "200 to 225": 1, "225 to 250": 1, "over 250": 5}, "percent_of_heat_by_branch": {"1": 24, "2": 26, "3": 14, "4": 4, "5": 8, "6": 3, "7 to 120": 21}, "modes_that_carry_the_most_heat": [{"branch": 2, "at": "q = (0, 1/5, 0)", "equivalent_wavevectors": 2, "frequency_cm-1": 26, "speed_km_per_s": 3.6, "lifetime_ps": 45, "percent_of_heat": 4.4}, {"branch": 3, "at": "q = (0, 1/5, 1/7)", "equivalent_wavevectors": 4, "frequency_cm-1": 71, "speed_km_per_s": 5.4, "lifetime_ps": 6.7, "percent_of_heat": 3.5}, {"branch": 3, "at": "q = (0, 0, 1/7)", "equivalent_wavevectors": 2, "frequency_cm-1": 56, "speed_km_per_s": 5.6, "lifetime_ps": 9.9, "percent_of_heat": 3.5}, {"branch": 3, "at": "q = (0, 1/5, 0)", "equivalent_wavevectors": 2, "frequency_cm-1": 43, "speed_km_per_s": 5.5, "lifetime_ps": 13, "percent_of_heat": 2.9}, {"branch": 1, "at": "q = (1/3, 0, −1/7)", "equivalent_wavevectors": 2, "frequency_cm-1": 44, "speed_km_per_s": 3.3, "lifetime_ps": 20, "percent_of_heat": 2.8}, {"branch": 1, "at": "q = (0, 1/5, 1/7)", "equivalent_wavevectors": 4, "frequency_cm-1": 31, "speed_km_per_s": 2.9, "lifetime_ps": 16, "percent_of_heat": 2.4}, {"branch": 2, "at": "q = (1/3, 1/5, −1/7)", "equivalent_wavevectors": 4, "frequency_cm-1": 53, "speed_km_per_s": 3.3, "lifetime_ps": 10, "percent_of_heat": 2.3}, {"branch": 2, "at": "q = (1/3, 0, −1/7)", "equivalent_wavevectors": 2, "frequency_cm-1": 46, "speed_km_per_s": 3.5, "lifetime_ps": 15, "percent_of_heat": 2.3}], "heat_capacity_weighted_anharmonic_linewidth_percent_of_frequency": 2.2, "cubic_forces_at_classical_thermal_displacements_percent_of_harmonic": 15, "four_phonon_percent_of_heat_carrying_phonons_scattering": 9, "tunnelling_percent_of_conductivity": 18}, "structure": {"cell": {"a": 10.115, "b": 9.236, "c": 5.188, "beta": 104.35}, "sites": [["Ca", "4e", 0.213, 0.0454, 0.0267], ["Cu", "4e", 0.2743, 0.661, 0.0258], ["Ge", "4e", 0.0073, 0.1488, 0.4193], ["Ge", "4e", 0.4487, 0.1507, 0.6517], ["O", "4e", 0.0608, 0.523, 0.822], ["O", "4e", 0.0999, 0.2522, 0.696], ["O", "4e", 0.1613, 0.6817, 0.2746], ["O", "4e", 0.3474, 0.0151, 0.7226], ["O", "4e", 0.3745, 0.635, 0.7589], ["O", "4e", 0.3978, 0.1912, 0.3038]], "relaxed_in": "r²SCAN", "starting_structure": "a measured one from the Crystallography Open Database"}, "ground_state": {"method": "r²SCAN", "program": "dft", "energy_above_hull_meV_per_atom": 38, "magnetic_order": "antiferromagnetic"}, "notes_on_the_results": {"notes": ["The direction of the lowest principal value lies 24° from the normal to b and c.", "The conductivity would be 8% higher without four-phonon scattering, and unchanged in the relaxation-time approximation.", "Our own correction for the longest sound waves, which phono3py's mesh samples poorly, gives 15% of the conductivity.", "The grains' walls are taken to scatter every phonon. The conductivity in grains includes 0.60 W/(m K) of tunnelling, which was calculated again with the walls' scattering added to the modes' widths. The values by axis within one grain include tunnelling.", "Tunnelling isn't calculated again for the mean values without four-phonon scattering and with one isotope of each element, but is held at 0.59 W/(m K).", "By the fitted force constants, the lowest optical mode at Γ is 73 cm⁻¹, with 44% of its kinetic energy on O (19% on O4 and 13% on O6) and 40% on Ge (39% on Ge2); and the lowest mode of the waves that double the cell, at q = (1/2, 0, 0), is 42 cm⁻¹, moving the atoms mostly along c, with 39% of its kinetic energy on Ge (39% on Ge2), 31% on O and 21% on Cu. A mode can be low because its atoms are heavy, so these shares needn't show which atom is held most loosely.", "A separate calculation of its harmonic spectrum, by frozen waves, found no imaginary mode at its own wavevectors.", "The remaining notes are on the crystal's structure and ground state.", "Without a U, the gap in r²SCAN of a compound with moments on an open d shell can be several times too narrow."]}, "run_times": {"this_property": ["Drawing of randomly displaced supercells: 14 s on 4 vCPUs (AMD EPYC).", "r²SCAN single point, 38 runs (spin-polarised): from 96 s (320 atoms, 2 k-points) to 8.6 min (240 atoms, 12 k-points) on 16 vCPUs, summing to 2.4 h.", "r²SCAN single point, 2 runs (400 atoms, 2×2×2 k-mesh, spin-polarised): 11 to 22 min each on 32 vCPUs (Intel Xeon).", "PBEsol+U single point, 3 runs (80 atoms, spin-polarised): from 14 s (12 k-points) to 44 s (40 k-points) on 16 vCPUs (AMD EPYC), summing to 79 s.", "PBEsol+U search for the lowest filling of the orbitals (80 atoms, 6 k-points, spin-polarised, light settings): 1.8 min on 16 vCPUs (AMD EPYC).", "PBEsol+U relaxation (80 atoms, 12 k-points, spin-polarised, 7 steps): 58 s on 16 vCPUs (AMD EPYC).", "PBEsol+U single point with band energies, 2 runs (80 atoms, 40 k-points, spin-polarised): 2.5 min (bands at 46 k-points) and 2.7 min (bands at 37 k-points) on 16 vCPUs (AMD EPYC).", "PBEsol+U DFPT permittivity and Born charges with their ground state (80 atoms, 16 k-points, further k-points of its own for the field's response, spin-polarised): 5.8 min on 16 vCPUs (AMD EPYC).", "phono3py and FourPhonon, phonon Boltzmann transport with three-phonon scattering and randomly sampled four-phonon processes, after a fit of force constants to given forces (40 atoms, 105 three-phonon q-points): 17 min on 16 vCPUs (AMD EPYC).", "Together these used 64 vCPU-hours."]}}